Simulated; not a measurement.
{"formula": "Co6Al19", "space_group": "C2/m", "property": "orbital make-up of the electronic states", "method": {"name": "r²SCAN, with Löwdin's projections of the states", "program": "our DFT code", "known_error": "In our tests on 61 crystals, our DFT code and VASP agreed within 0.05 eV on a centre and 1 point on a share nine times in ten, but another choice of orbitals often changes a share by 10 to 60% of itself, and typically moves a centre by 0.1 eV, or by 0.3 for an early metal's d and 0.7 for a metal's p."}, "notes": ["Our DFT code projects the states on free atoms' orbitals, made orthogonal by Löwdin's method, and our own script averages over energy, so counts and shares are approximate.", "A shell's centre is the mean energy of the middle 80% of its filled states, over all its element's atoms, and its marks are the means around their 10% and 90% points. Its count includes its share of the bonds, so a formally empty shell has one too.", "Energies are from the Fermi level, and states are counted down to −12 eV, or −17 for Al 3p. A shell may have gaps between its marks, so its centre is a mean and needn't be a level. Weight in a distant band can pull a mark far out, and the centre too.", "Densities of states are of both spins, and are converged to about 5%, except beside narrow peaks and in dips. Those at the Fermi level are averaged over about 0.1 eV, so beside a steep edge they take in its tail.", "The rest of the states lies in shells that aren't named, such as most elements' outer s, or in no orbital, as between the atoms. Most metals' empty p shells aren't projected on, so their neighbours' counts and shares take in part of that weight.", "The remaining notes are on the crystal's structure and ground state.", "r²SCAN puts the magnetic metals Cr, Fe and Co too low in energy beside many of their compounds, so one that has been made can seem unstable, most of all where that element is among its competing phases."], "structure": {"cell": {"a": 15.042, "b": 8.053, "c": 12.328, "beta": 108.42}, "sites": [["Co", "4i", 0.081, 0, 0.3804], ["Co", "4i", 0.091, 0, 0.9842], ["Co", "4i", 0.3919, 0, 0.6319], ["Co", "4i", 0.4002, 0, 0.9836], ["Co", "8j", 0.1749, 0.224, 0.7198], ["Al", "4g", 0, 0.2493, 0], ["Al", "4i", 0.0666, 0, 0.1733], ["Al", "4i", 0.0778, 0, 0.5797], ["Al", "4i", 0.0895, 0, 0.7847], ["Al", "4i", 0.2337, 0, 0.5215], ["Al", "4i", 0.2431, 0, 0.9733], ["Al", "4i", 0.2888, 0, 0.7633], ["Al", "4i", 0.3215, 0, 0.2728], ["Al", "4i", 0.4733, 0, 0.8315], ["Al", "8j", 0.0074, 0.2784, 0.6688], ["Al", "8j", 0.1295, 0.2847, 0.8907], ["Al", "8j", 0.1291, 0.3039, 0.523], ["Al", "8j", 0.1781, 0.2235, 0.3361], ["Al", "8j", 0.1852, 0.2221, 0.1136]], "relaxed_in": "r²SCAN", "starting_structure": "a calculated one from the Materials Project"}, "values": {"filled_shells": {"Co 3d": {"electrons_per_atom": 8.1, "centre_eV": -2.22, "lower_mark_eV": -3.8, "upper_mark_eV": -1.0}, "Al 3p": {"electrons_per_atom": 2.2, "centre_eV": -4.43, "lower_mark_eV": -8.7, "upper_mark_eV": -1.2}}, "states_at_the_fermi_level_per_eV_per_atom": 0.27, "mean_states_per_eV_per_atom_in_ranges_from_the_fermi_level": {"−1.5 to 0 eV": 0.43, "−0.3 to 0 eV": 0.24, "0 to 0.3 eV": 0.28, "0 to 1.5 eV": 0.35}, "shares_at_the_fermi_level_percent": {"Al 3p": 45, "Co 3d": 40, "the rest": 16}, "states_at_the_fermi_level_per_eV_per_atom_of_its_element": {"Co 3d": 0.45, "Al 3p": 0.16}}, "ground_state": {"method": "r²SCAN", "program": "our DFT code", "energy_above_hull_meV_per_atom": 9, "magnetic_order": "none"}, "notes_on_the_results": {"notes": ["Within 1.5 eV of the Fermi level the density of states, per eV and atom and averaged over about 0.1 eV, is highest (0.70) at −1.25 eV. Within 1.5 eV of the Fermi level it is lowest (0.23) at −0.30 eV."]}, "run_times": {"this_property": ["Our DFT code, r²SCAN single point with density of states (50 atoms, 75 k-points, 600-point k-mesh for the density of states): 5.4 min on 16 vCPUs (AMD EPYC)."]}}